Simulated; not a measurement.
{"formula": "CsNp(PO4)2", "space_group": "P-3", "property": "lattice thermal conductivity", "of": {"temperature_K": 600}, "method": {"name": "the phonons' Boltzmann equation with three-phonon, four-phonon and isotope scattering but none by spins, and wave-like tunnelling between branches, on forces from r²SCAN", "program": "The DFT code, phono3py 4.13 and FourPhonon 1.3, with our own scripts for the force constants", "known_error": "In our tests near 300 K, some in PBEsol, crystals that were too anharmonic for this method or had imaginary modes came out at 0.3 to 4 times the measured value."}, "notes": ["The crystal is taken as perfectly ordered, and any mixing of its elements on one kind of site, as in a solid solution, would usually lower the conductivity, and greatly if their masses differ widely.", "The forces are those of the ferromagnetic state that was calculated, at 0 K. Heat that the spins carry is left out, and so is their scattering of phonons. That scattering would lower the lattice's part, above all where the spins are disordered. In our test at 300 K, MnF₂, MnO and MnTe, and NiO and Fe₂O₃ with a U, came out at 0.7 to 1.4 times their measured conductivities, but Cr₂O₃ at 3.4 times.", "An element's sites are numbered in the order in which the structure lists them.", "Np is taken as one isotope, and the defects that radioactive decay leaves in a real crystal, which lower its conductivity, are left out.", "Wavevectors q are in the reciprocal axes of the conventional cell.", "The vibrations are calculated without spin–orbit coupling, which can shift them with such heavy atoms.", "We haven't tested the vibrations of any compound of Np, Pu, Am or Cm against measurement.", "The remaining notes are on the crystal's structure and ground state.", "A partly filled 5f shell has several states in r²SCAN, and a calculation can end in one that is up to 0.1 eV per atom above the lowest, with another gap and another ranking of the magnetic orders.", "The ground state's moments on neptunium are the spins alone, without the orbital moments that spin–orbit coupling brings. The real moments on neptunium, and their order, may be quite different, or they may vanish.", "r²SCAN puts the filled 5f levels of neptunium too high and the empty ones too low, so the real gap may be much wider than r²SCAN's, as it was by 1.5 to 2 eV in our tests of three dioxides.", "With spin–orbit coupling a gap in r²SCAN is usually too narrow, so it needn't be nearer the real one than the gap without.", "r²SCAN can choose the wrong magnetic order, or give one to a crystal that really has none."], "caution": "Some of these results are doubtful; see the notes after them.", "structure": {"cell": {"a": 5.152, "c": 9.199}, "sites": [["Cs", "1a", 0, 0, 0], ["Np", "1b", 0, 0, 0.5], ["P", "2d", "1/3", "2/3", 0.2944], ["O", "2d", "1/3", "2/3", 0.1335], ["O", "6g", 0.0807, 0.366, 0.3607]], "relaxed_in": "r²SCAN", "starting_structure": "a calculated one from the Open Quantum Materials Database"}, "values": {"conductivity_W_per_m_K": null}, "ground_state": {"method": "r²SCAN", "program": "dft", "energy_above_hull_meV_per_atom": 12, "magnetic_order": "ferromagnetic", "kind_of_order_is_decided_in_this_method": false}, "notes_on_the_results": {"notes": ["The conductivity isn't settled, since the calculation gives its phonons a mean width of 13.3% of their frequencies, which is too wide for the method, whose limit is 8%. That width may be the method's error, since the crystal has stiff bonds, with phonons up to 1252 cm⁻¹, and where such bonds swing, as in a molecular ion, this method can overstate four-phonon scattering. Without four-phonon scattering, whose calculated rates are unsure once they are so high, the mean width would be 4.8%. The fitted force constants give no imaginary phonon.", "The solution itself came to 0.80 W/(m K), as a mean over directions. That and the figures below may be far off, and count as no values. In our tests, crystals that were too anharmonic mostly came out at 0.4 to 0.9 times their measured conductivities, but CuI at 4 times. The force constants were fitted to the forces in 116 randomly displaced supercells, with Born charges found by perturbation theory with PBEsol+U, on the crystal as relaxed in that, with a U of 4 eV on Np.", "By direction, the solution came to 0.91 W/(m K) in the plane of a and b, and 0.58 along c.", "The heat capacity is 2.07 MJ/(m³ K). In displacements as large as classical thermal motion's, the cubic forces are 21% of the harmonic ones. The strongest bonds set that figure, which says little of a loosely held atom. Over all the modes, most of which carry little heat, the phonons' widths are on average 13.3% of their frequencies, and would be 4.8% without four-phonon scattering. Four-phonon collisions make 38% of the scattering of those that carry the heat.", "Half of the heat is carried by phonons below 37 cm⁻¹, and nine tenths below 577, in a spectrum that reaches 1252 and whose widest gap runs from 600 to 794. Half is carried by free paths of over 3.3 nm, in modes that hold 1.5% of the heat capacity. Half is carried by phonons that are faster than 1.8 km/s, and half by those that live longer than 2.0 ps. These medians follow whichever modes still carry the heat, so more scattering can raise them.", "By frequency, in steps of 100 cm⁻¹ from zero, the shares of the heat are 74, 6, 4, 6, 1, 2, 0, 0 and 3%, with 5% above 900. By branch, counted from the lowest at each wavevector, the first 6 carry 20, 20, 20, 2, 4 and 7%, and the other 30 together 27%.", "These are the 8 modes with the largest shares of the heat on this mesh of 847 wavevectors, each with its number of equivalent wavevectors, its frequency, speed and lifetime, and their joint share: branch 3 at q = (1/11, 0, 0), ×6, 22 cm⁻¹, 3.1 km/s, 6.6 ps, 4.3%; branch 2 at q = (1/11, 0, 0), ×6, 15 cm⁻¹, 2.1 km/s, 12 ps, 3.6%; branch 3 at q = (0, 0, 1/7), ×2, 13 cm⁻¹, 2.3 km/s, 29 ps, 2.7%; branch 1 at q = (0, 1/11, 1/7), ×6, 12 cm⁻¹, 1.6 km/s, 16 ps, 2.2%; branch 3 at q = (1/11, 0, 1/7), ×6, 26 cm⁻¹, 2.9 km/s, 4.6 ps, 2.1%; branch 2 at q = (0, 1/11, 1/7), ×6, 18 cm⁻¹, 2.0 km/s, 9.2 ps, 1.9%; branch 3 at q = (0, 1/11, 1/7), ×6, 27 cm⁻¹, 2.9 km/s, 3.8 ps, 1.7%; branch 1 at q = (1/11, 0, 0), ×6, 13 cm⁻¹, 1.9 km/s, 6.4 ps, 1.6%. The modes nearest Γ also stand for the longer waves that the mesh misses, so their shares, and those of the lowest frequencies, depend on the mesh. The four-phonon rates are sampled at random, so the lifetime and share of a mode that is scattered mostly that way can be far off.", "It would be 51% higher without four-phonon scattering, the same with one isotope of each element, and the same by relaxation times, which treat every collision as resisting the flow. Tunnelling between modes gives 48% of it, or 0.38 W/(m K), which is left out of the shares of the heat above. Our own correction for the longest sound waves, which phono3py's mesh samples poorly, gives 5% of the conductivity. In grains of 100 nm, whose walls scatter every phonon, it is 0.76 W/(m K), or 95% as much. That includes 0.38 W/(m K) of tunnelling, which was calculated again with the walls' scattering added to the modes' widths. Of the heat in those grains, tunnelling aside, half is carried below 41 cm⁻¹ and nine tenths below 585, and the lowest three branches carry 57%. With tunnelling, the conductivity within such a grain is 0.87 W/(m K) along a, 0.87 along b and 0.55 along c. Tunnelling isn't calculated again for the mean values without four-phonon scattering and with one isotope of each element, but is held at 0.38 W/(m K).", "By the fitted force constants, the lowest optical mode at Γ is 46 cm⁻¹, moving the atoms mostly perpendicular to c, with 73% of its kinetic energy on Cs, 15% on Np and 10% on O (10% on O2); and the lowest mode of the waves that double the cell, at A, is 28 cm⁻¹, moving the atoms mostly perpendicular to c, with 57% of its kinetic energy on Np, 29% on O (26% on O2) and 14% on P. Under 40 cm⁻¹ the fit can be off by tens of cm⁻¹, and can hide a weak instability. A mode can be low because its atoms are heavy, so these shares needn't show which atom is held most loosely.", "At 600 K its phonons are strongly damped. Heat then also shifts their frequencies, which is left out, and can change the value by a third or more. The widths and the four-phonon share may be too high, and the conductivity too low, since the crystal has stiff bonds, with phonons up to 1252 cm⁻¹, and where such bonds swing, as in a molecular ion, this method can overstate four-phonon scattering.", "A separate calculation of its harmonic spectrum, by frozen waves, found no imaginary mode at its own wavevectors.", "The remaining notes are on the crystal's structure and ground state.", "The magnetic order is undecided, since the lowest states are too close to rank with confidence."]}, "run_times": {"this_property": ["Drawing of randomly displaced supercells: 2 s on 4 vCPUs (AMD EPYC).", "r²SCAN single point, 122 runs (spin-polarised): from 65 s (36 atoms, 2×2×2 k-mesh) to 36 min (60 atoms, 18 k-points) on 16 vCPUs (Intel Xeon), summing to 16 h.", "r²SCAN single point, with its SCF unconverged (60 atoms, 18 k-points, spin-polarised): 18 min on 16 vCPUs (Intel Xeon).", "PBEsol+U single point, 5 runs (12 atoms, spin-polarised): from 10 s (32 k-points, light settings) to 68 s (196 k-points) on 4 vCPUs (Intel Xeon), summing to 2.1 min.", "PBEsol+U search for the lowest filling of the orbitals, 2 runs (12 atoms, 18 k-points, spin-polarised, light settings): 8 s to 2.2 min each on 4 vCPUs (Intel Xeon).", "PBEsol+U relaxation (12 atoms, 48 k-points, spin-polarised, 8 steps): 1.7 min on 4 vCPUs (Intel Xeon).", "PBEsol+U single point with band energies, 2 runs (12 atoms, 196 k-points, spin-polarised): 17 s (bands at 23 k-points) and 18 s (bands at 53 k-points) on 16 vCPUs (Intel Xeon).", "PBEsol+U DFPT permittivity and Born charges with their ground state (12 atoms, 75 k-points, 144-point k-mesh for the field's response in a reduced basis, 288-point k-mesh for the sum of the electric susceptibility, spin-polarised): 3.8 min on 16 vCPUs (Intel Xeon).", "phono3py and FourPhonon, phonon Boltzmann transport with three-phonon scattering and randomly sampled four-phonon processes, after a fit of force constants to given forces (12 atoms, 847 three-phonon q-points): 4.7 min on 16 vCPUs (AMD EPYC).", "Together these used 259 vCPU-hours."]}}